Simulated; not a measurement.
{"material": "amorphous SiO₂/largely crystalline HfO₂ with an oxide layer of 50% Al and 50% Mg, at 3.6×10¹⁴ cations/cm²", "family": "thinner and thicker dipole layers between amorphous silica and largely crystalline hafnia", "design": {"dopant": "Mg", "codopant": "Al", "share": 50, "cations": 4}, "added_cations_1e14_per_cm2": {"Al": 1.81, "Mg": 1.81}, "method": "Learned potentials made this structure. NEP89 quenched the two films, and PET-MAD relaxed them, and then, with every mass set to 25 u, melted the middle of the stack at 5000 K, held it at 3200 K for 4.5 ps, cooled it to 1400 K in 9 ps and then to 100 K, and relaxed it. r²SCAN at 500 eV (PAW, Γ point, dipole correction) then relaxed it for up to 12 steps, towards 0.12 eV/Å. Atoms tagged 0 stayed where the potentials put them, and those tagged 2 moved as one body. The undoped stacks' and crystalline oxides' values were calculated beforehand in the DFT code, with the same PAW files. A threshold shift is the vacuum step of a blank, which is the same stack with a layer of HfO₂, less this stack's. The blank's layer has as many cations as this one. What HSE06 adds to the blank is taken from a blank with eight. No cell was tested for whether bonds still join the silica to the hafnia.", "check_against_measurements": "At this dose the method failed its check. With La, Al and Y, mean shifts from the blank were 0.165 V off, where predicting no shift gives 0.166, though the three came out in the measured order. From the stack with no layer, which wasn't the check's zero, they were 0.05 V off. The measured values were interpolated or scaled from other doses, and the other elements and quantities are unchecked at this one. Measured with Al alone, in other stacks: +40 mV for each 10¹⁴/cm² (Suarez-Segovia et al., IEEE Electron Device Letters), and +0.12 V for 0.56 nm of its oxide (Zheng et al., IEEE Transactions on Electron Devices, 2022). Measured with Mg alone, in other stacks: −0.2 V (Ritzenthaler et al., ICICDT 2015) and −0.5 V (Sato et al., VLSI Symposium 2008), both at unknown doses.", "limits": "There is no silicon channel, gate metal or fixed charge, and the layer was put at the interface by hand. The potentials have no explicit long-range electrostatics. PET-MAD's energies favour large dipoles more than r²SCAN's do, so it probably exaggerates differences between layers. The slab's free faces can set its gap. The melt's height is fixed by an assumed volume for each oxide, which the added thickness mostly repeats.", "note": "This is one small glass. Its step scatters from glass to glass by 0.6 to 1.2 V, depending on the layer, so only the mean of many is a prediction. A state's shares are as the DFT code divides it among the atoms, and another division would give other shares.", "zero_of_the_shifts": "The blank only adds HfO₂ to HfO₂, which should shift nothing, yet its vacuum step lies 0.21 ± 0.05 V from that of the stack with no layer, for an unknown cause. So the zero of these shifts is unsure by about that much, and those from the blank were mostly more negative than the measured ones. This layer's mean shift is negative from the blank and positive from the stack with no layer, so the calculation doesn't show which way it moves a threshold.", "threshold_shift_of_all_cells_V": {"mean": -0.054, "standard_error": 0.075, "cells": 126, "mean_from_the_stack_with_no_layer": 0.156}, "r2SCAN": {"vacuum_step_hafnia_less_silica_eV": -1.783, "slab_gap_eV": 3.699, "highest_filled_state_shares": {"O": 0.95, "Si": 0.02, "Hf": 0.02, "Mg": 0.0, "Al": 0.01}, "lowest_empty_state_shares": {"O": 0.41, "Si": 0.0, "Hf": 0.58, "Mg": 0.0, "Al": 0.0}, "threshold_shift_V": -0.1, "largest_force_left_eV_per_angstrom": 0.074, "dopants": {"Al": {"effective_coordination_number": 3.91, "oxygen_bond_angstrom": 1.774, "share_of_its_oxygens_on_Si": 0.38, "share_of_its_oxygens_on_Hf": 0.75}, "Mg": {"effective_coordination_number": 3.7, "oxygen_bond_angstrom": 2.038, "share_of_its_oxygens_on_Si": 0.25, "share_of_its_oxygens_on_Hf": 1.0}}, "Si_O_Si_bridges": 45, "oxygens_on_one_Si": 6, "O_O_bonds": 0}, "structure_from_the_learned_potentials": {"cell_angstrom": [10.5, 10.5, 27.0], "elements": "O O Si O O O O Si O O O Si O O O Si O Si Si O O O O O O O Si O Si Si O O O Si O O Si O Si O Si O O O O Si O O Si O Si O O O O Si O O Si O O Si Si O O Si Si O Si Si O O O Hf O Hf O Hf Hf Hf Hf Hf O O O O O Hf O O O O O O O Hf O Hf O Hf O Hf O O Hf O Hf O Hf O O O Hf O O O O Hf O O O O O Hf O Hf Hf O O O Hf O Hf O O O O Hf O Hf O O O O Mg Al Mg O O O O Al O", "tags": "011101100111100111110100110110010101000001100110000011000111101100001101111222121222221211121211222122211122121111222122121211211211111122222121111111111", "positions_angstrom": [[8.967, 6.445, 8.064], [9.86, 9.671, 12.995], [1.011, 2.935, 13.304], [4.86, 6.751, 9.656], [9.405, 0.626, 7.95], [8.48, 7.232, 12.511], [9.405, 4.403, 10.106], [9.169, 3.607, 6.195], [5.308, 5.463, 5.236], [6.925, 0.684, 13.016], [6.481, 8.85, 11.869], [7.157, 7.456, 11.563], [3.633, 7.918, 11.601], [7.286, 8.563, 7.827], [1.901, 3.538, 7.477], [0.864, 10.214, 13.434], [8.238, 0.057, 10.624], [2.065, 4.388, 8.819], [9.383, 0.155, 9.494], [2.764, 9.555, 9.631], [4.008, 9.13, 7.316], [3.683, 4.627, 8.891], [6.119, 5.39, 7.669], [0.86, 5.498, 8.737], [4.242, 0.082, 11.417], [7.675, 8.784, 14.398], [3.455, 10.267, 8.312], [8.319, 2.507, 11.674], [3.114, 9.421, 11.237], [6.698, 5.622, 6.117], [3.082, 10.198, 5.154], [0.886, 1.346, 13.526], [2.336, 0.606, 7.488], [9.068, 8.364, 13.561], [7.866, 4.524, 5.77], [1.195, 9.646, 14.901], [9.377, 0.523, 6.323], [7.292, 7.122, 5.761], [1.704, 3.716, 5.874], [3.676, 7.601, 5.021], [1.979, 0.696, 5.893], [1.869, 9.747, 12.223], [5.961, 6.376, 11.952], [3.804, 6.419, 7.201], [4.608, 0.813, 8.835], [3.053, 3.756, 11.371], [6.287, 1.593, 10.564], [8.884, 2.026, 5.87], [8.414, 7.812, 8.738], [9.402, 3.874, 7.78], [4.685, 5.792, 8.392], [0.396, 0.261, 5.745], [10.168, 1.564, 10.09], [1.848, 3.71, 10.269], [2.661, 4.949, 5.311], [9.754, 5.168, 8.685], [0.123, 4.007, 5.512], [0.092, 3.407, 12.099], [7.452, 1.149, 11.579], [3.633, 5.262, 11.547], [7.664, 7.25, 10.054], [7.172, 8.71, 6.194], [9.647, 2.952, 10.874], [4.043, 2.621, 10.873], [8.358, 9.813, 5.824], [4.127, 9.036, 5.7], [3.829, 6.07, 5.618], [2.122, 2.226, 5.317], [4.501, 6.596, 11.244], [4.76, 1.259, 10.412], [5.762, 9.239, 5.528], [9.538, 8.97, 9.19], [9.357, 4.643, 16.36], [7.523, 3.333, 16.444], [2.967, 9.496, 16.981], [3.968, 9.401, 20.444], [0.467, 5.52, 21.924], [2.215, 1.564, 21.548], [4.104, 8.222, 15.789], [7.464, 4.157, 20.454], [5.702, 5.923, 17.903], [2.217, 6.816, 21.552], [9.206, 5.567, 19.973], [7.468, 7.964, 21.979], [9.204, 0.316, 19.961], [0.466, 7.962, 21.975], [4.004, 1.482, 18.178], [0.466, 4.154, 20.45], [7.547, 9.777, 18.338], [4.007, 7.012, 17.823], [7.543, 1.808, 18.006], [5.719, 8.286, 20.164], [7.304, 4.829, 14.768], [2.215, 5.566, 19.969], [0.503, 7.016, 17.979], [0.386, 8.384, 16.292], [7.464, 2.712, 21.977], [7.466, 9.403, 20.445], [9.213, 3.04, 20.161], [9.226, 5.919, 17.927], [9.215, 8.286, 20.16], [0.465, 9.402, 20.446], [7.461, 0.27, 21.919], [0.496, 4.467, 18.302], [7.483, 8.521, 16.668], [0.485, 9.709, 18.162], [9.212, 1.566, 21.547], [5.714, 3.04, 20.163], [2.132, 0.55, 17.791], [5.718, 5.568, 19.971], [5.722, 2.13, 16.305], [9.063, 7.207, 16.387], [0.475, 3.253, 16.609], [2.266, 2.026, 16.331], [3.968, 0.267, 21.918], [2.218, 3.037, 20.158], [0.466, 2.71, 21.97], [9.248, 0.635, 17.775], [5.713, 0.317, 19.959], [3.967, 7.961, 21.975], [7.438, 4.468, 18.168], [2.216, 8.287, 20.16], [7.39, 7.054, 18.204], [5.718, 6.816, 21.557], [5.645, 9.549, 16.723], [3.951, 3.097, 16.86], [5.714, 1.562, 21.548], [10.162, 7.44, 14.337], [2.389, 4.531, 16.411], [0.458, 0.269, 21.917], [5.888, 0.688, 17.822], [9.209, 2.16, 16.197], [2.24, 5.978, 17.822], [9.172, 9.738, 16.339], [6.004, 7.089, 16.037], [0.429, 1.763, 18.044], [7.463, 5.52, 21.935], [9.215, 6.817, 21.556], [3.963, 2.709, 21.977], [3.966, 4.153, 20.451], [2.213, 0.314, 19.965], [4.163, 6.235, 14.469], [3.966, 5.519, 21.926], [3.978, 4.397, 18.412], [9.062, 5.754, 14.733], [5.746, 5.665, 14.936], [2.377, 5.513, 14.685], [2.537, 3.408, 12.883], [5.377, 4.594, 16.348], [4.788, 9.179, 14.249], [2.077, 7.126, 15.934], [6.279, 9.603, 13.429], [0.702, 3.913, 14.564]]}, "structure_after_r2SCAN": {"cell_angstrom": [10.5, 10.5, 27.0], "elements": "O O Si O O O O Si O O O Si O O O Si O Si Si O O O O O O O Si O Si Si O O O Si O O Si O Si O Si O O O O Si O O Si O Si O O O O Si O O Si O O Si Si O O Si Si O Si Si O O O Hf O Hf O Hf Hf Hf Hf Hf O O O O O Hf O O O O O O O Hf O Hf O Hf O Hf O O Hf O Hf O Hf O O O Hf O O O O Hf O O O O O Hf O Hf Hf O O O Hf O Hf O O O O Hf O Hf O O O O Mg Al Mg O O O O Al O", "tags": "011101100111100111110100110110010101000001100110000011000111101100001101111222121222221211121211222122211122121111222122121211211211111122222121111111111", "positions_angstrom": [[8.967, 6.445, 8.064], [10.03, 9.635, 13.058], [1.164, 2.881, 13.256], [4.902, 6.746, 9.65], [9.405, 0.626, 7.95], [8.646, 7.231, 12.429], [9.465, 4.383, 10.118], [9.169, 3.607, 6.195], [5.308, 5.463, 5.236], [7.079, 0.644, 13.054], [6.604, 8.828, 11.9], [7.27, 7.437, 11.568], [3.767, 7.935, 11.617], [7.286, 8.563, 7.827], [1.901, 3.538, 7.477], [1.034, 10.172, 13.455], [8.386, 0.004, 10.689], [2.063, 4.389, 8.817], [9.448, 0.135, 9.486], [2.811, 9.528, 9.632], [4.008, 9.13, 7.316], [3.677, 4.643, 8.898], [6.119, 5.39, 7.669], [0.86, 5.498, 8.737], [4.29, 0.118, 11.411], [7.92, 8.683, 14.406], [3.455, 10.267, 8.312], [8.376, 2.487, 11.651], [3.21, 9.417, 11.225], [6.698, 5.622, 6.117], [3.082, 10.198, 5.154], [1.059, 1.307, 13.567], [2.336, 0.606, 7.488], [9.293, 8.264, 13.534], [7.866, 4.524, 5.77], [1.474, 9.57, 14.882], [9.377, 0.523, 6.323], [7.292, 7.122, 5.761], [1.704, 3.716, 5.874], [3.676, 7.601, 5.021], [1.979, 0.696, 5.893], [1.968, 9.721, 12.203], [6.076, 6.348, 11.926], [3.804, 6.419, 7.201], [4.608, 0.813, 8.835], [3.178, 3.764, 11.305], [6.394, 1.455, 10.545], [8.884, 2.026, 5.87], [8.414, 7.812, 8.738], [9.402, 3.874, 7.78], [4.685, 5.792, 8.392], [0.396, 0.261, 5.745], [10.243, 1.551, 10.067], [1.916, 3.686, 10.268], [2.661, 4.949, 5.311], [9.754, 5.168, 8.685], [0.123, 4.007, 5.512], [0.163, 3.335, 12.114], [7.555, 1.095, 11.594], [3.701, 5.284, 11.569], [7.685, 7.234, 10.04], [7.172, 8.71, 6.194], [9.715, 2.924, 10.866], [4.24, 2.696, 10.8], [8.358, 9.813, 5.824], [4.127, 9.036, 5.7], [3.829, 6.07, 5.618], [2.122, 2.226, 5.317], [4.607, 6.6, 11.247], [4.844, 1.258, 10.391], [5.762, 9.239, 5.528], [9.564, 8.954, 9.155], [9.746, 4.44, 16.38], [7.949, 3.146, 16.401], [3.307, 9.26, 16.932], [4.411, 9.213, 20.381], [0.909, 5.332, 21.861], [2.658, 1.376, 21.484], [4.476, 7.987, 15.769], [7.906, 3.969, 20.391], [6.126, 5.713, 17.843], [2.659, 6.628, 21.489], [9.649, 5.379, 19.91], [7.911, 7.776, 21.916], [9.647, 0.128, 19.898], [0.909, 7.774, 21.912], [4.418, 1.273, 18.098], [0.908, 3.966, 20.386], [7.978, 9.606, 18.285], [4.407, 6.786, 17.757], [7.969, 1.632, 17.952], [6.162, 8.098, 20.1], [7.747, 4.666, 14.707], [2.658, 5.378, 19.906], [0.919, 6.833, 17.932], [0.769, 8.226, 16.236], [7.906, 2.524, 21.914], [7.908, 9.215, 20.381], [9.655, 2.852, 20.098], [9.631, 5.758, 17.884], [9.658, 8.098, 20.097], [0.908, 9.214, 20.383], [7.903, 0.082, 21.856], [0.97, 4.276, 18.24], [7.877, 8.33, 16.631], [0.88, 9.531, 18.101], [9.654, 1.378, 21.484], [6.157, 2.852, 20.1], [2.544, 0.357, 17.715], [6.16, 5.38, 19.908], [6.152, 1.918, 16.249], [9.48, 7.022, 16.338], [0.895, 3.061, 16.56], [2.675, 1.838, 16.263], [4.41, 0.079, 21.854], [2.66, 2.849, 20.095], [0.909, 2.522, 21.907], [9.662, 0.451, 17.706], [6.156, 0.129, 19.896], [4.409, 7.773, 21.912], [7.838, 4.282, 18.127], [2.659, 8.099, 20.097], [7.806, 6.868, 18.171], [6.16, 6.628, 21.494], [6.021, 9.318, 16.754], [4.377, 2.889, 16.781], [6.156, 1.374, 21.484], [10.423, 7.325, 14.226], [2.812, 4.334, 16.311], [0.9, 0.081, 21.854], [6.309, 0.5, 17.768], [9.632, 1.968, 16.133], [2.632, 5.77, 17.748], [9.553, 9.55, 16.28], [6.43, 6.883, 16.005], [0.847, 1.58, 17.986], [7.905, 5.332, 21.872], [9.657, 6.629, 21.493], [4.405, 2.521, 21.914], [4.409, 3.965, 20.388], [2.656, 0.126, 19.901], [4.584, 6.064, 14.469], [4.408, 5.331, 21.863], [4.42, 4.176, 18.34], [9.553, 5.512, 14.688], [6.181, 5.478, 14.891], [2.785, 5.342, 14.597], [2.68, 3.337, 12.803], [5.817, 4.382, 16.278], [5.057, 9.072, 14.297], [2.434, 6.934, 15.84], [6.515, 9.541, 13.477], [0.933, 3.882, 14.523]]}, "run_times": ["melt and quench of 2 cells with the learned potential PET-MAD, 64 runs (153 atoms): 1,910 to 5,342 s each on 4 vCPUs (AMD EPYC, Intel Xeon).", "r²SCAN relaxation, 128 runs (153 atoms): 105 to 599 s each on 16 vCPUs (AMD EPYC, Intel Xeon).", "HSE06 single point, 3 runs (153 atoms): 315 to 392 s each on 16 vCPUs (AMD EPYC)."]}